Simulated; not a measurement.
{"formula": "ZnGa2O4", "space_group": "Fd-3m", "property": "a first look at the phonon spectrum and its stability", "method": {"name": "harmonic phonons in a learned potential, starting from the crystal as relaxed in r²SCAN", "program": "the learned potential PET-OMAD", "settings": {"potential": "PET-OMAD"}, "run_in": "PET-OMAD", "by_quantity": ["standard entropy: PET-OMAD, harmonic, on a structure that the potential relaxed and DFT didn't, at 298 K", "heat capacity: PET-OMAD, harmonic, at constant volume, on a structure that the potential relaxed and DFT didn't, at 298 K", "highest phonon at Γ without LO–TO splitting: PET-OMAD, harmonic, on a structure that the potential relaxed and DFT didn't"], "in_general": "The potential, and not DFT, relaxes the crystal. Force constants come from moving each atom in a supercell. A potential has no electric fields or spins, so the LO–TO splitting is missing. In PET-MAD, 14 of 217 non-magnetic crystals known at room temperature have imaginary modes, and nine in ten of the stable ones' entropies lie within 8% of measured ones (CRC Handbook; Robie and Hemingway, 1995). The potential gives the forces, and no DFT is run. Our own scripts relax the crystal, and find the force constants and frequencies at the calculated wavevectors. phonopy interpolates, and the scripts sum over its modes."}, "notes": ["Dispersion: every mode's frequency in cm⁻¹ along three lines from Γ, in the reciprocal axes of the conventional cell, up to the wave that doubles the primitive cell. A point with * is interpolated."], "structure": {"origin_choice": 2, "cell": {"a": 8.328}, "sites": [["Zn", "8a", 0.125, 0.125, 0.125], ["Ga", "16d", 0.5, 0.5, 0.5], ["O", "32e", 0.2616, 0.2616, 0.2616]], "relaxed_in": "r²SCAN", "starting_structure": "a calculated one from the Materials Project"}, "values": {"has_no_imaginary_phonon_by_a_learned_potential": true, "lowest_optical_phonon_at_Γ_(negative_if_imaginary)_by_a_learned_potential_in_cm⁻¹": 124, "highest_phonon_at_Γ_without_the_LO_shift_by_a_learned_potential_in_cm⁻¹": 677, "lowest_phonon_among_the_waves_that_double_the_cell_(negative_if_imaginary)_by_a_learned_potential_in_cm⁻¹": 89, "most_imaginary_phonon_(negative_or_0_if_there_is_none)_by_a_learned_potential_in_cm⁻¹": 0, "top_of_the_phonon_spectrum_by_a_learned_potential_in_cm⁻¹": 680, "mean_phonon_frequency_by_a_learned_potential_in_cm⁻¹": 356, "ratio_of_the_lowest_phonon_gap's_upper_edge_to_its_lower_(1_if_there_is_no_gap)_by_a_learned_potential": 1.05, "zero-point_energy_by_a_learned_potential_in_meV_per_atom": 66.2, "vibrational_entropy_at_298_K_by_a_learned_potential_in_J/(K·mol_of_atoms)": 18.2, "harmonic_heat_capacity_at_298_K_by_a_learned_potential_in_J/(K·mol_of_atoms)": 19.2}, "notes_on_the_results": {"notes": ["Harmonic phonons in the learned potential PET-OMAD, which learned PBEsol, from moving each atom in a supercell at least 11 Å across. The potential itself relaxed the crystal, to 10.38 Å³ per atom, and every value here is for that structure, which DFT didn't relax. The potential has no electric fields, so a polar insulator's LO–TO splitting is missing, and the top of its spectrum may be too low.", "Stability: no mode is imaginary at the wavevectors that were calculated, and the interpolation finds none between them, though it can miss a weak instability to a uniform strain.", "At Γ the optical modes are at 124 (×3), 167 (×3), 176 (×3), 207 (×2), 318 (×3), 320 (×3), 353 (×2), 381 (×3), 389, 403 (×3), 446 (×3), 524 (×2), 538 (×3), 576 (×3), 671 and 677 cm⁻¹. The whole spectrum's top is 680 cm⁻¹.", "On the zone's boundary, where a wave doubles the cell, the lowest mode at each point is 89 cm⁻¹ at L and 115 cm⁻¹ at X. The softest has 62% of its kinetic energy on Ga, 19% on Zn and 19% on O, and moves the atoms mostly across the wavevector. Ga moves furthest.", "Branches, with each element's share of their kinetic energy: 40 from 0 to 626 cm⁻¹ (55% O, 30% Ga, 15% Zn); 2 from 656 to 680 cm⁻¹ (97% O). The gap between them is 30 cm⁻¹ wide, and the frequency of its upper edge is 1.05 times that of its lower edge.", "The mean frequency is 356 cm⁻¹. By element it is 187 for Zn, 231 for Ga and 461 for O. At 298 K the root-mean-square displacement along one axis is 0.072 Å for Zn, 0.065 Å for Ga and 0.070 Å for O.", "The zero-point energy is 66.2 meV per atom, and the vibrational free energy, with it, is 42 meV per atom at 298 K, −40 at 600 K and −205 at 1000 K. At 298 K the entropy is 18.2 and the heat capacity at constant volume 19.2 J/(K·mol of atoms), which is 77% of 3R. These leave out anharmonicity, thermal expansion and any part of the electrons or spins.", "Along (ζ, 0, 0), ζ = 0: 0 (×3), 124 (×3), 167 (×3), 176 (×3), 207 (×2), 318 (×3), 320 (×3), 353 (×2), 381 (×3), 389, 403 (×3), 446 (×3), 524 (×2), 538 (×3), 576 (×3), 671, 677; ζ = 1/2*: 76 (×2), 125, 125 (×2), 145, 157, 169 (×2), 178, 190 (×2), 197, 231, 298 (×2), 309, 324, 343, 344 (×2), 356, 389 (×2), 390, 396 (×2), 435, 456, 470 (×2), 474, 510, 525, 533 (×2), 571, 573 (×2), 590, 666, 676; ζ = 1: 115 (×2), 120 (×2), 165 (×2), 166 (×2), 173 (×2), 214 (×2), 233 (×2), 255 (×2), 311 (×2), 332 (×2), 372 (×2), 384 (×2), 395 (×2), 457 (×2), 478 (×2), 518 (×2), 527 (×2), 530 (×2), 540 (×2), 612 (×2), 657 (×2).", "Along (ζ, ζ, 0), ζ = 0: as above; ζ = 1/2*: 75, 112, 122, 133, 134, 156, 159, 161, 174, 181, 193, 205, 214, 241, 277, 283, 295, 332, 342, 348, 350, 363, 375, 383, 391, 403, 430, 438, 463, 466, 494, 504, 512, 519, 532, 539, 557, 566, 604, 607, 660, 674; ζ = 1: 115 (×2), 120 (×2), 165 (×2), 166 (×2), 173 (×2), 214 (×2), 233 (×2), 255 (×2), 311 (×2), 332 (×2), 372 (×2), 384 (×2), 395 (×2), 457 (×2), 478 (×2), 518 (×2), 527 (×2), 530 (×2), 540 (×2), 612 (×2), 657 (×2).", "Along (ζ, ζ, ζ), ζ = 0: as above; ζ = 1/4*: 54 (×2), 122, 125, 129 (×2), 164 (×2), 169, 177 (×2), 188, 219 (×2), 304, 305 (×2), 328 (×2), 333, 366 (×2), 368, 382 (×2), 395, 415 (×2), 445, 457 (×2), 486, 517 (×2), 537 (×2), 564, 570 (×2), 599, 666, 680; ζ = 1/2: 89 (×2), 120 (×2), 120, 157, 161 (×2), 188, 189 (×2), 228 (×2), 228, 261, 289 (×2), 330 (×2), 353, 354, 376 (×2), 381, 394 (×2), 427 (×2), 481 (×2), 482, 493 (×2), 529, 545 (×2), 557 (×2), 604, 626, 664, 668."]}, "run_times": {"this_calculation": ["The learned potential PET-OMAD, relaxation, and finite-displacement phonons in a supercell (112 atoms, 84 displacements): 33 s on 4 vCPUs (AMD EPYC).", "phonopy, phonon spectrum and thermal properties from given force constants (14 atoms): 2 s on 4 vCPUs (AMD EPYC).", "phonopy, phonon dispersion from given force constants (14 atoms): 2 s on 4 vCPUs (AMD EPYC).", "Together these used 2.5 vCPU-minutes."]}}